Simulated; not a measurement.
{"film": "amorphous InGaZnO₄ of low density (5.24 g/cm³)", "defect": "one added H", "method": "Plane-wave PAW DFT in our DFT code, at the one k-point (¼, ¼, ¼) and at the film's own fixed lattice. r²SCAN found the structures, with the middle of a smooth cutoff at 330 eV in the searches and then at 540 eV. HSE06, DD-PBE0 and HISS are single points at those structures, at 510 eV. DD-PBE0 has 1/ε∞ = 0.307 of exact exchange, by the film's calculated ε∞, and HISS is a double range-separated hybrid. An even number of electrons was relaxed without spin, and then tested for a lower magnetic state in r²SCAN, but in the hybrids only at saddles with a narrow gap. \"HSE06, relaxed\" is no single point, but has each structure converged again in HSE06. At each charge DFT relaxed starting structures about the site, and for a full shell that stayed there a learned potential proposed more. The lowest form at the site was taken, which needn't be the lowest in the cell. Where hops were searched, it then settled, step by step, into any lower minimum that it reaches with its electrons kept, either over less than 0.2 eV or, if that minimum is no hop away, by a way no higher than its lowest hop. Values are for the settled form unless they say otherwise. H was searched throughout one sphere, of radius 3.5 Å about an O, so its forms lie at different places. At +1 it's a hydroxyl. At −1 it was searched as H⁻ on metal, and separately as a hydroxyl beside two electrons that metals trap within 4.2 Å of the H, and a level takes the lower of those in each method unless it says otherwise. That second search mostly began by drawing two metals together as the O between them made way. It had no learned potential, hops or settling, so how fast its form arises is unknown, and charge 0 wasn't started from it. A formation energy has the Fermi level at the conduction edge, counts O from ½O₂ and H from ½H₂ at rest, and has Kumagai and Oba's correction for a charge's images. A level (q/q′) is the Fermi level at which those charges tie. Levels are counted from the same method's conduction edge in the perfect cell, with its atoms at rest, so a negative one is in the gap and a positive one in the band. A hop moves an O or H by over 1.5 Å to another site, or changes what an H is bonded to. It keeps any trapped electrons at every minimum and saddle on its way, and in r²SCAN has a barrier back of at least 0.15 eV. Its barrier is r²SCAN's highest saddle over the start, with no zero-point energy or correction for images. Where it has several, those within 0.1 eV of that one were tested too, and some lower ones, as where its prefactor is large. Its rate adds the waiting time over any of them that lengthens the wait by a quarter or more in some method. An untested one may still be the slowest. A rate is along that one way, and counts no time in any minimum but the start. A hop's end may fall further. A single hop may be undone, so these aren't the activation energies of diffusion. Rates are from harmonic transition-state theory with quantum modes and no thermal expansion, times Skodje and Truhlar's tunnelling factor for a parabolic barrier. A prefactor is one saddle's rate divided by exp(−barrier/kT), so it includes the zero-point energy, which the barrier leaves out. Every method's rate has r²SCAN's prefactor, in which any other mode within 15 cm⁻¹ of zero counts as 15. A site that has no such form, as one that traps nothing, has no value. A hop is a site's lowest of its sort in r²SCAN, even where the defect would sooner ionise. A site has no value where none of that sort was converged, and may have none where its search suggests a lower one, so those that have one needn't be typical. Nor has it one in a method in which the hop is shallow, with a filled level at its start or a counted saddle over the conduction edge or within 0.3 eV of it. Two sites of a cell that give the same values, as where they lead to one form, count once. Each quantity is over the sites that have it in all the methods shown, and a method that lacks over a fifth of its sites isn't shown. Sites are grouped by the metals about the vacant site, the hydroxyl's O or the hydride, and for a level about the O that was taken out.", "film's_making": "The film is modelled by 8 cubic, periodic and stoichiometric cells of 168 atoms, with no surface and no hydrogen of their own. A learned potential cooled each from a melt, at 10 K/ps from 1,900 to 700 K, in a swollen box that it then released, which left it less dense, with wider voids. r²SCAN relaxed the cells to zero pressure, though a cube keeps a shear stress of about 1 GPa, and aged them: it put a vacancy (neutral, and +2) or a proton at each O, or a hydride beside each metal atom, relaxed, undid that and relaxed again, and kept any form that was over 0.04 eV lower with no O–O or metal–metal bond. A wider search can still find lower ones. A sputtered or ALD film isn't made so, and its structure may differ.", "known_errors": {"levels": "At 34 sites r²SCAN's search was repeated with twice the effort and another seed. Of their 60 forms, 49 kept their energy within 0.05 eV. Seven came out lower, by up to 0.4 eV (about 30% of r²SCAN's gap), and four higher, by up to 0.75. Forms in five compositions were relaxed again in cells eight times as large, in r²SCAN at the lower cutoff and with no new search. Some bare vacancies then gave their electrons to the band, and fell by 0.4 to 1.5 eV (30% of r²SCAN's gap or more), so the small cell can hold forms that a film wouldn't. They were all three neutral ones whose filled level lay within 0.3 eV of the conduction edge, three of 13 from there to 0.7, and seven of nine at +1 within 0.6, but none of 13 deeper forms. With electrons kept at the defect, 39 levels moved by 0.05 eV (root mean square; 4% of that gap), and 81 formation energies by 0.06, but 20 others, in which more than five atoms move over 0.5 Å, by 0.18 (15%). At the same structures, 16 r²SCAN levels differed in VASP by 0.04 eV, and 40 formation energies by 0.07 (root mean squares; 3 and 5% of the gap). From each method's conduction edge, 29 levels lay on average 0.57 eV higher in r²SCAN than in the RPA with G₀W₀'s edge, and 0.40 higher in HSE06 (19 and 14% of G₀W₀'s gap). DD-PBE0's and HISS's differed from the RPA's by 2 and 5% of it (root mean squares), though their gaps are 17% wider. Those tests were made before the hydroxyl was searched at −1. With about twice the starts its energy stayed within 0.05 eV at 17 of 24 sites, fell at six, by up to 0.3 eV (about 25% of r²SCAN's gap), and rose at one, by 0.4. A site then also starts from the whole cell's other minima, which lowered about one in eight, by a median of 0.3 eV and up to 1.2. Others may be missed by as much. In cells eight times as large, 20 forms with two electrons trapped beside one H were relaxed again too. Five of the nine whose filled level lay over r²SCAN's conduction edge or within 0.3 eV of it gave them to the band, but none of 11 deeper ones. With their electrons kept, their levels moved by 0.05 eV (root mean square; 3% of r²SCAN's gap). With the hydroxyl, 13 r²SCAN levels differed in VASP by 0.02 eV (2% of the gap), and 11 lay on average 0.57 eV over the RPA's, HSE06's 0.36 over, DD-PBE0's 0.04 under and HISS's 0.06 over (19, 12, 1 and 2% of G₀W₀'s gap). The correction for images puts its whole charge at the H, which by a model of two point charges lowers its level by about 0.02 eV.", "hops": "At 34 sites r²SCAN's search was repeated with twice the effort and another seed. Of their 50 lowest barriers, 37 stayed within 0.05 eV. The rest moved by a median of 24%, and three several-fold, mostly as the defect began in another form. At the full cutoff and with opposite finite differences, 12 hops' r²SCAN prefactors moved by 0.08 of a decade (root mean square; 20%), but the harmonic approximation itself wasn't tested. Converged again in cells eight times as large, in r²SCAN at the lower cutoff, 61 barriers moved by 0.10 eV (root mean square; 12% of their mean), and most where the defect rearranges the film widely. Nine more had saddles whose filled level lay over r²SCAN's conduction edge or within 0.3 eV of it, and at least four of those ionised. Even with their electrons kept at the defect, the nine fell by 25% on average (17% in HSE06 at those structures), and two by over 75%. At the same structures, 31 r²SCAN barriers differed in VASP by 0.05 eV (root mean square; 6%). Against the RPA at the same structures, 36 barriers of defects with H were on average 12% lower in r²SCAN, and 7 to 8% in HSE06 and DD-PBE0, while HISS's scattered by 12%. For 24 of bare vacancies, the root mean square difference was 5% in HSE06 and DD-PBE0, 10% in r²SCAN and 14% in HISS. "}, "lab_check": {"levels": "We found no measured thermodynamic level or formation energy of this defect in an amorphous film, so those and their trends with composition are unchecked. r²SCAN and HSE06 make H a shallow donor in crystalline ZnO, In₂O₃ and β-Ga₂O₃, as H or muonium is observed to be, while DD-PBE0 and HISS put its (+1/−1) level 0.3 eV under β-Ga₂O₃'s conduction edge. In dense amorphous InGaZnO₄ each method makes the lowest H⁺ stabler than the lowest H⁻ up to the conduction edge, in all eight cells, and in HSE06 no neutral atom was stable at any of 58 sites, as measured carriers and muons imply. A hydroxyl beside two trapped electrons, which was searched after that check, is stabler than the cell's lowest H⁺ at the edge in one of them in DD-PBE0 and HISS, and in none in r²SCAN or HSE06. With no bar set, H⁻'s filled level there (at the 50 or so sites where it stood out from the valence band) was on average 27% shallower in HSE06 than a measured state that grows with H but may be OH's, and 3 to 6% deeper in HISS and DD-PBE0. Five of hydrogen's harmonic wavenumbers in crystalline ZnO and In₂O₃ were 5.3% from measured ones in r²SCAN (root mean square, with the stretches' anharmonicity taken out), which just misses our bar of 5%. HSE06's gap of amorphous InGaZnO₄ is 21% under measured ones, and DD-PBE0's and HISS's are 8 to 9% over.", "hops": "We found no measurement of single hops in a film, or of H⁻'s, so only H⁺'s long-range diffusion was tested. For H⁺ in crystalline In₂O₃, HSE06's diffusivity at 450 °C was 6 times the measured one, within our bar of 30 times, but its activation energy was 44% (0.21 eV) too high, which misses our bar of 25%. In amorphous InGaZnO₄, HSE06's diffusivity (a geometric mean of eight cells) was off from four measured ones by a factor of 12 (from the logarithms' root mean square), within the bar of 30, being about 12 times too low at 100 °C and 19 times too high at 400. Its activation energy was 54% (0.44 eV) over the slope through those four, which misses the bar of 25%, and the other methods' were 46 to 68% over. The search was widened after the first comparison, in which HSE06 had a factor of 14 and 61%. The four are from one study, by way of a later paper's figure, of films rich in H whose ratio we took to be 1:1:1, and don't lie on one line: deuterium's slope up to 200 °C is 0.89 eV, and H's from 300 °C is 1.29. In crystalline ZnO, where we set no bar as measured slopes disagree, HSE06's diffusivity at 300 °C was about 85 times two measured ones, which traps may lower. Models of films' anneals and transistors' drift that were built on like calculations have missed their tests against measurements."}, "density_g/cm³": 5.24, "sites": "32 in 8 cells, each chosen at random, apart from its cell's others", "of_which_are_in_a_lower_form_of_their_cell,_to_which_the_defect_led,_and_needn't_be_typical": 1, "mean_gap_eV": {"r²SCAN": 1.39, "HSE06": 2.52, "DD-PBE0": 3.77, "HISS": 3.4, "HSE06, relaxed": 2.58}, "sites_that_trap_no_further_electrons_in_r²SCAN,_which_alone_searched_them": 0, "other_sites_by_their_stable_charge_at_the_conduction_edge,_before_any_hop": {"r²SCAN": {"+1": 32}, "HSE06": {"+1": 31, "−1": 1}, "DD-PBE0": {"−1": 19, "+1": 13}, "HISS": {"+1": 23, "−1": 9}, "HSE06, relaxed": {"+1": 28, "−1": 1}}, "sites_whose_lowest_way_out_found_in_r²SCAN_is_to_ionise,_by_charge": {"−1": 3}, "the level (+1/−1) from the conduction edge, in eV": {"sites": 29, "mean": {"r²SCAN": 0.63, "HSE06": 0.43, "DD-PBE0": -0.05, "HISS": 0.17, "HSE06, relaxed": 0.39}, "standard_deviation": {"r²SCAN": 0.2, "HSE06": 0.21, "DD-PBE0": 0.21, "HISS": 0.22, "HSE06, relaxed": 0.21}, "least": {"r²SCAN": 0.29, "HSE06": 0.05, "DD-PBE0": -0.46, "HISS": -0.32, "HSE06, relaxed": -0.01}, "most": {"r²SCAN": 1.1, "HSE06": 0.92, "DD-PBE0": 0.39, "HISS": 0.5, "HSE06, relaxed": 0.88}, "note": "At 4 of those 29 sites it rests on a form that is shallow in r²SCAN, with a filled level over the conduction edge or within 0.3 eV of it, and half or more of such forms ionised in a larger cell."}, "the level (+1/−1) from the conduction edge once each charge has made the most downhill of its lowest few hops, if any, in eV": {"sites": 30, "mean": {"r²SCAN": 0.64, "HSE06": 0.43, "DD-PBE0": -0.06, "HISS": 0.16, "HSE06, relaxed": 0.39}, "standard_deviation": {"r²SCAN": 0.19, "HSE06": 0.2, "DD-PBE0": 0.2, "HISS": 0.23, "HSE06, relaxed": 0.2}, "least": {"r²SCAN": 0.29, "HSE06": 0.05, "DD-PBE0": -0.46, "HISS": -0.32, "HSE06, relaxed": -0.01}, "most": {"r²SCAN": 1.1, "HSE06": 0.91, "DD-PBE0": 0.35, "HISS": 0.49, "HSE06, relaxed": 0.84}, "note": "At 4 of those 30 sites it rests on a form that is shallow in r²SCAN, with a filled level over the conduction edge or within 0.3 eV of it, and half or more of such forms ionised in a larger cell."}, "the formation energy at charge +1, in eV": {"sites": 31, "mean": {"r²SCAN": -0.87, "HSE06": -0.68, "DD-PBE0": -0.17, "HISS": -0.35, "HSE06, relaxed": -0.64}, "standard_deviation": {"r²SCAN": 0.21, "HSE06": 0.24, "DD-PBE0": 0.24, "HISS": 0.27, "HSE06, relaxed": 0.23}, "least": {"r²SCAN": -1.39, "HSE06": -1.3, "DD-PBE0": -0.79, "HISS": -1.0, "HSE06, relaxed": -1.27}, "most": {"r²SCAN": -0.48, "HSE06": -0.27, "DD-PBE0": 0.22, "HISS": 0.11, "HSE06, relaxed": -0.23}, "HSE06's_mean_by_the_metals": {"GaZn": "-0.56 at 5 sites", "In2": "-0.60 at 5 sites", "In2Zn": "-0.82 at 5 sites", "InGa": "-0.78 at 3 sites", "InZn2": "-0.45 at 3 sites"}}, "the formation energy at charge −1, in eV": {"sites": 30, "mean": {"r²SCAN": 0.39, "HSE06": 0.18, "DD-PBE0": -0.29, "HISS": -0.02, "HSE06, relaxed": 0.14}, "standard_deviation": {"r²SCAN": 0.37, "HSE06": 0.41, "DD-PBE0": 0.42, "HISS": 0.43, "HSE06, relaxed": 0.4}, "least": {"r²SCAN": -0.41, "HSE06": -0.74, "DD-PBE0": -1.27, "HISS": -1.06, "HSE06, relaxed": -0.77}, "most": {"r²SCAN": 1.35, "HSE06": 1.31, "DD-PBE0": 0.83, "HISS": 1.03, "HSE06, relaxed": 1.27}, "note": "At 4 of those 30 sites it rests on a form that is shallow in r²SCAN, with a filled level over the conduction edge or within 0.3 eV of it, and half or more of such forms ionised in a larger cell."}, "the highest filled Kohn–Sham level with over 8% on H, where that is near or over the valence edge, at charge −1, from the conduction edge, in eV": {"sites": 26, "mean": {"HSE06": -2.08, "DD-PBE0": -3.28, "HISS": -2.87, "HSE06, relaxed": -2.13}, "standard_deviation": {"HSE06": 0.22, "DD-PBE0": 0.23, "HSE06, relaxed": 0.22}, "least": {"HSE06": -2.51, "DD-PBE0": -3.7, "HISS": -3.33, "HSE06, relaxed": -2.52}, "most": {"HSE06": -1.69, "DD-PBE0": -2.88, "HISS": -2.45, "HSE06, relaxed": -1.75}, "HSE06's_mean_by_the_metals": {"Ga": "-2.25 at 4 sites", "In": "-2.17 at 5 sites", "In2": "-1.92 at 4 sites", "InZn": "-1.93 at 4 sites", "Zn2": "-2.03 at 5 sites"}, "note": "It leaves out any site whose level is buried in the valence band in one of these methods, and so may be too shallow."}, "the trapped electrons' Kohn–Sham level, where it's the highest filled one, at charge −1, from the conduction edge, in eV": {"sites": 26, "mean": {"r²SCAN": -0.61, "HSE06": -1.25, "DD-PBE0": -2.33, "HISS": -1.77, "HSE06, relaxed": -1.33}, "standard_deviation": {"r²SCAN": 0.26, "HSE06": 0.31, "DD-PBE0": 0.34, "HISS": 0.37, "HSE06, relaxed": 0.26}, "least": {"r²SCAN": -1.0, "HSE06": -1.79, "DD-PBE0": -2.93, "HISS": -2.45, "HSE06, relaxed": -1.85}, "most": {"r²SCAN": -0.21, "HSE06": -0.78, "DD-PBE0": -1.82, "HISS": -1.21, "HSE06, relaxed": -0.9}, "note": "It leaves out any site whose level is buried in the valence band in one of these methods, and so may be too shallow. At 4 of those 26 sites it rests on a form that is shallow in r²SCAN, with a filled level over the conduction edge or within 0.3 eV of it, and half or more of such forms ionised in a larger cell."}, "the level (+1/−1) from the conduction edge with H⁻ alone at −1, in eV": {"sites": 30, "mean": {"r²SCAN": 0.94, "HSE06": 0.77, "DD-PBE0": 0.26, "HISS": 0.45, "HSE06, relaxed": 0.73}, "standard_deviation": {"r²SCAN": 0.17, "HSE06": 0.18, "DD-PBE0": 0.18, "HISS": 0.19, "HSE06, relaxed": 0.18}, "least": {"r²SCAN": 0.59, "HSE06": 0.35, "DD-PBE0": -0.16, "HISS": -0.01, "HSE06, relaxed": 0.32}, "most": {"r²SCAN": 1.23, "HSE06": 1.16, "DD-PBE0": 0.66, "HISS": 0.92, "HSE06, relaxed": 1.11}}, "the formation energy at charge −1 with H⁻ alone, in eV": {"sites": 31, "mean": {"r²SCAN": 1.01, "HSE06": 0.86, "DD-PBE0": 0.34, "HISS": 0.54, "HSE06, relaxed": 0.82}, "standard_deviation": {"r²SCAN": 0.28, "HSE06": 0.29, "DD-PBE0": 0.29, "HISS": 0.31, "HSE06, relaxed": 0.29}, "least": {"r²SCAN": 0.29, "HSE06": 0.19, "DD-PBE0": -0.28, "HISS": -0.12, "HSE06, relaxed": 0.09}, "most": {"r²SCAN": 1.57, "HSE06": 1.36, "DD-PBE0": 0.83, "HISS": 1.03, "HSE06, relaxed": 1.32}, "HSE06's_mean_by_the_metals": {"Ga": "0.91 at 6 sites", "In": "0.70 at 5 sites", "In2": "0.95 at 4 sites", "InZn": "1.00 at 4 sites", "Zn2": "0.68 at 7 sites"}}, "the energy at charge −1 of the hydroxyl beside trapped electrons, over H⁻'s, in eV": {"sites": 29, "mean": {"r²SCAN": -0.61, "HSE06": -0.67, "DD-PBE0": -0.61, "HISS": -0.51, "HSE06, relaxed": -0.66}, "standard_deviation": {"r²SCAN": 0.29, "HSE06": 0.36, "DD-PBE0": 0.39, "HISS": 0.46, "HSE06, relaxed": 0.36}, "least": {"r²SCAN": -1.32, "HSE06": -1.55, "DD-PBE0": -1.54, "HISS": -1.63, "HSE06, relaxed": -1.53}, "most": {"r²SCAN": 0.08, "HSE06": 0.11, "DD-PBE0": 0.18, "HISS": 0.38, "HSE06, relaxed": 0.11}, "note": "At 4 of those 29 sites it rests on a form that is shallow in r²SCAN, with a filled level over the conduction edge or within 0.3 eV of it, and half or more of such forms ionised in a larger cell."}, "the barrier of the lowest hop found at charge +1 (the proton moves to another O), in eV": {"sites": 29, "mean": {"r²SCAN": 0.69, "HSE06": 0.7, "DD-PBE0": 0.71, "HISS": 0.73, "HSE06, relaxed": 0.7}, "standard_deviation": {"r²SCAN": 0.3, "HSE06": 0.3, "DD-PBE0": 0.3, "HISS": 0.31, "HSE06, relaxed": 0.3}, "least": {"r²SCAN": 0.33, "HSE06": 0.27, "DD-PBE0": 0.28, "HSE06, relaxed": 0.27}, "most": {"r²SCAN": 1.57, "HSE06": 1.6, "DD-PBE0": 1.61, "HISS": 1.64, "HSE06, relaxed": 1.6}, "HSE06's_mean_by_the_metals": {"GaZn": "0.43 at 4 sites", "In2": "0.57 at 4 sites", "In2Zn": "0.74 at 5 sites", "InGa": "0.60 at 3 sites", "InZn2": "0.80 at 3 sites"}}, "log10 of the rate per second of the lowest hop found at charge +1 (the proton moves to another O), at 100 °C": {"sites": 29, "mean": {"r²SCAN": 4.4, "HSE06": 4.3, "DD-PBE0": 4.1, "HISS": 3.7, "HSE06, relaxed": 4.3}, "standard_deviation": {"r²SCAN": 4.2, "HSE06": 4.2, "DD-PBE0": 4.0, "HISS": 4.0, "HSE06, relaxed": 4.2}}, "log10 of the rate per second of the lowest hop found at charge +1 (the proton moves to another O), at 250 °C": {"sites": 29, "mean": {"r²SCAN": 6.7, "HSE06": 6.7, "DD-PBE0": 6.5, "HISS": 6.2, "HSE06, relaxed": 6.6}, "standard_deviation": {"r²SCAN": 3.0, "HSE06": 3.0, "DD-PBE0": 2.9, "HISS": 2.9, "HSE06, relaxed": 3.0}}, "log10 of the rate per second of the lowest hop found at charge +1 (the proton moves to another O), at 400 °C": {"sites": 29, "mean": {"r²SCAN": 8.0, "HSE06": 8.0, "DD-PBE0": 7.9, "HISS": 7.7, "HSE06, relaxed": 8.0}, "standard_deviation": {"r²SCAN": 2.3, "HSE06": 2.3, "DD-PBE0": 2.2, "HISS": 2.2, "HSE06, relaxed": 2.3}}, "the barrier of the lowest hop found at charge −1 (H moves among the metals), in eV": {"sites": 28, "mean": {"r²SCAN": 0.68, "HSE06": 0.69, "DD-PBE0": 0.71, "HISS": 0.74, "HSE06, relaxed": 0.69}, "standard_deviation": {"r²SCAN": 0.23, "HSE06": 0.24, "DD-PBE0": 0.26, "HISS": 0.29, "HSE06, relaxed": 0.24}, "least": {"r²SCAN": 0.24, "HSE06": 0.29, "DD-PBE0": 0.3, "HISS": 0.27, "HSE06, relaxed": 0.29}, "most": {"r²SCAN": 1.06, "HSE06": 1.12, "DD-PBE0": 1.15, "HISS": 1.22, "HSE06, relaxed": 1.12}, "HSE06's_mean_by_the_metals": {"Ga": "0.72 at 4 sites", "In": "0.73 at 5 sites", "In2": "0.74 at 4 sites", "InZn": "0.51 at 4 sites", "Zn2": "0.68 at 6 sites"}, "note": "In r²SCAN the defect would probably ionise first at 3 of them."}, "log10 of the rate per second of the lowest hop found at charge −1 (H moves among the metals), at 100 °C": {"sites": 28, "mean": {"r²SCAN": 4.0, "HSE06": 3.8, "DD-PBE0": 3.6, "HISS": 3.0, "HSE06, relaxed": 3.8}, "standard_deviation": {"r²SCAN": 3.1, "HSE06": 3.2, "DD-PBE0": 3.4, "HISS": 3.8, "HSE06, relaxed": 3.3}}, "log10 of the rate per second of the lowest hop found at charge −1 (H moves among the metals), at 250 °C": {"sites": 28, "mean": {"r²SCAN": 6.5, "HSE06": 6.4, "DD-PBE0": 6.3, "HISS": 5.9, "HSE06, relaxed": 6.4}, "standard_deviation": {"r²SCAN": 2.2, "HSE06": 2.3, "DD-PBE0": 2.4, "HISS": 2.7, "HSE06, relaxed": 2.4}}, "log10 of the rate per second of the lowest hop found at charge −1 (H moves among the metals), at 400 °C": {"sites": 28, "mean": {"r²SCAN": 8.0, "HSE06": 7.9, "DD-PBE0": 7.8, "HISS": 7.4, "HSE06, relaxed": 7.9}, "standard_deviation": {"r²SCAN": 1.8, "HSE06": 1.8, "DD-PBE0": 1.9, "HISS": 2.1, "HSE06, relaxed": 1.9}}, "the barrier of the lowest hop found at charge −1 (from H on metal to a hydroxyl), in eV": {"sites": 17, "mean": {"HSE06": 1.16, "DD-PBE0": 1.23, "HISS": 1.34, "HSE06, relaxed": 1.16}, "standard_deviation": {"HSE06": 0.46, "DD-PBE0": 0.47, "HISS": 0.5, "HSE06, relaxed": 0.46}, "least": {"HSE06": 0.49, "DD-PBE0": 0.55, "HISS": 0.67, "HSE06, relaxed": 0.48}, "most": {"HSE06": 1.84, "DD-PBE0": 1.96, "HISS": 2.21, "HSE06, relaxed": 1.83}, "HSE06's_mean_by_the_metals": {"Ga": "1.30 at 4 sites", "In": "0.83 at 5 sites"}, "note": "In r²SCAN the defect would probably ionise first at 2 of them, and the hop is shallow at 6 of them, where a larger cell would probably lower its barrier."}, "log10 of the rate per second of the lowest hop found at charge −1 (from H on metal to a hydroxyl), at 100 °C": {"sites": 17, "mean": {"HSE06": -1.3, "DD-PBE0": -2.3, "HISS": -3.8, "HSE06, relaxed": -1.3}, "standard_deviation": {"HSE06": 5.7, "DD-PBE0": 5.9, "HISS": 6.2, "HSE06, relaxed": 5.7}}, "log10 of the rate per second of the lowest hop found at charge −1 (from H on metal to a hydroxyl), at 250 °C": {"sites": 17, "mean": {"HSE06": 2.8, "DD-PBE0": 2.2, "HISS": 1.1, "HSE06, relaxed": 2.8}, "standard_deviation": {"HSE06": 4.1, "DD-PBE0": 4.1, "HISS": 4.4, "HSE06, relaxed": 4.0}}, "log10 of the rate per second of the lowest hop found at charge −1 (from H on metal to a hydroxyl), at 400 °C": {"sites": 17, "mean": {"HSE06": 5.2, "DD-PBE0": 4.7, "HISS": 3.8, "HSE06, relaxed": 5.2}, "standard_deviation": {"HSE06": 3.1, "DD-PBE0": 3.2, "HISS": 3.3, "HSE06, relaxed": 3.1}}}